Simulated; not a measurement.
{"formula": "Sc4TiAl3", "space_group": "P4/mmm", "property": "relaxed structure and formation energy", "method": {"name": "r²SCAN", "program": "dft", "known_error": "On alloys and other crystals with few anions or none in our tests, it missed measured formation enthalpies by 0.05 eV per atom and volumes by 1.5% on average. Its competing phases and elements may have used any of our builds. Put on one zero, their energies agreed within 0.13 meV per atom in nine of ten, but about one magnetic run in fifty ended in another state."}, "notes": ["The hull is built from a list of measured and predicted phases of these elements, in the same method. Most of those were relaxed by a learned potential and then loosely by DFT, which in a few left the potential's cell as it was.", "In our tests the cohesive energies of 22 transition metals missed by 0.4 eV per atom on average, and a compound carries its elements' errors in proportion.", "The states at the Fermi level are averaged over about 0.1 eV.", "A label such as Al1 counts that element's sites, in the structure's order.", "The formation energy is relative to hcp Sc (ferromagnetic in r²SCAN, unlike the real metal; the moments lower that metal by about 40 meV per Sc atom), ω-Ti (lower in r²SCAN than its usual form) and fcc Al.", "Our list of phases has no other structure of this formula, so none was compared.", "r²SCAN can give a metal moments that are too large, or that the real one lacks, and can choose the wrong order."], "values": {"formation_energy_eV_per_atom": -0.388, "energy_above_hull_meV_per_atom": 9, "cohesive_energy_eV_per_atom": 4.33, "band_gap_eV": 0.0, "states_at_fermi_level_per_eV_per_atom": 0.46, "unenhanced_sommerfeld_coefficient_mJ_per_K2_per_mol_of_atoms": 1.08, "density_g_per_cm3": 3.23, "volume_Å3_per_atom": 19.84, "magnetic_order": "ferromagnetic", "kind_of_order_is_decided_in_this_method": true, "net_moment_μB_per_formula_unit": 3.6, "dimensions_of_bonding": 3, "is_polar": false, "nearest_neighbours_Å": {"Sc–Al": 2.94, "Sc–Ti": 2.97}, "neighbours": {"Sc": "6 Al (4 at 2.94 and 2 at 2.97 Å), 2 Ti at 2.97 Å and 6 Sc (1 at 3.38, 4 at 3.41 and 1 at 3.46 Å)", "Ti": "8 Sc at 2.97 Å and 6 Al (4 at 3.41 and 2 at 3.42 Å)", "Al1": "8 Sc at 2.94 Å, 4 Al at 3.41 Å and 2 Ti at 3.42 Å", "Al2": "8 Sc at 2.97 Å, 4 Ti at 3.41 Å and 2 Al at 3.42 Å", "Al3": "8 Sc at 2.94 Å [cube]"}, "lowest_mixture_of_other_formulas": [{"formula": "Sc2Al", "space_group": "P6_3/mmc", "share_of_atoms": 0.5, "formation_energy_eV_per_atom": -0.376, "structure_is_from": "the Materials Project"}, {"formula": "ScAl", "space_group": "Pbam", "share_of_atoms": 0.333, "formation_energy_eV_per_atom": -0.479, "structure_is_from": "OQMD"}, {"formula": "Ti3Al", "space_group": "P6_3/mmc", "share_of_atoms": 0.167, "formation_energy_eV_per_atom": -0.296, "structure_is_from": "the Materials Project"}], "energy_above_that_mixture_meV_per_atom": 9}, "structure": {"cell": {"a": 4.816, "c": 6.843}, "sites": [["Sc", "4i", 0, 0.5, 0.2529], ["Ti", "1a", 0, 0, 0], ["Al", "1b", 0, 0, 0.5], ["Al", "1c", 0.5, 0.5, 0], ["Al", "1d", 0.5, 0.5, 0.5]], "relaxed_in": "r²SCAN", "before_relaxation": {"source": "a calculated one from the Alexandria database", "space_group": "P4/mmm", "cell": {"a": 4.807, "c": 6.848}, "sites": [["Sc", "4i", 0, 0.5, 0.2516], ["Ti", "1a", 0, 0, 0], ["Al", "1b", 0, 0, 0.5], ["Al", "1c", 0.5, 0.5, 0], ["Al", "1d", 0.5, 0.5, 0.5]]}}, "notes_on_the_results": {"notes": ["DFT reaches this structure both by itself and after a learned potential has taken the relaxation's first steps. No distortion of lower symmetry was looked for, except any that an order of spins or orbitals brings, so the crystal may be unstable against one."]}, "run_times": {"relaxation_and_ground_state": ["The learned potential PET-MAD, first guess at the structure, which DFT may not use (8 atoms): 11 s on 4 vCPUs (AMD EPYC).", "r²SCAN single point, 12 runs: from 5 s (8 atoms, 192 k-points, light settings) to 23 s (8 atoms, 576 k-points, spin-polarised) on 4 vCPUs (AMD EPYC), summing to 2.6 min.", "r²SCAN single point, 4 runs (spin-polarised): from 9 s (16 atoms, 288 k-points) to 25 s (32 atoms, 48 k-points, light settings) on 16 vCPUs (AMD EPYC), summing to 58 s.", "r²SCAN relaxation, 2 runs (8 atoms, 256 k-points, spin-polarised): 7 s (2 steps) and 14 s (6 steps) on 16 vCPUs (AMD EPYC).", "r²SCAN relaxation (8 atoms, 96 k-points, spin-polarised, 3 steps): 13 s on 4 vCPUs (AMD EPYC).", "r²SCAN single point with band energies (8 atoms, 576 k-points, bands at 149 k-points, spin-polarised): 17 s on 16 vCPUs (AMD EPYC).", "Together these used 37 vCPU-minutes."]}}